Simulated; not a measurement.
{"formula": "CaScSn", "space_group": "P4/nmm", "property": "a calculation that gave no result", "of": {"calculation": "magnetocrystalline anisotropy", "settings": {"functional": "r2SCAN", "self-consistent": false}}, "method": {"name": "magnetocrystalline anisotropy, for the crystal as relaxed in r²SCAN", "program": "dft"}, "notes": ["The remaining notes are on the crystal's structure and ground state.", "r²SCAN can give a metal moments that are too large, or that the real one lacks, and can choose the wrong order."], "structure": {"origin_choice": 2, "cell": {"a": 4.634, "c": 8.002}, "sites": [["Ca", "2c", 0.25, 0.25, 0.3487], ["Sc", "2a", 0.75, 0.25, 0], ["Sn", "2c", 0.25, 0.25, 0.7594]], "relaxed_in": "r²SCAN", "starting_structure": "a calculated one from the Alexandria database"}, "ground_state": {"method": "r²SCAN", "program": "dft", "energy_above_hull_meV_per_atom": 12, "magnetic_order": "ferromagnetic"}, "notes_on_the_results": {"notes": ["The anisotropy is not settled, since the spins' response to spin–orbit coupling could not be solved."]}, "run_times": {"this_calculation": ["r²SCAN single point with force-theorem magnetic anisotropy, stopped by an error (6 atoms, 216 k-points, spin-polarised): 20 s on 16 vCPUs (AMD EPYC)."]}}